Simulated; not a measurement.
{"formula": "C24H38Cu4I6N4O4", "space_group": "P-1", "property": "relaxed structure and formation energy", "method": {"name": "r²SCAN+rVV10", "program": "dft", "known_error": "On molecular and organic crystals with hydrogen in our tests, none with a Hubbard U, it put 14 formation energies 0.1 eV per atom below their measured enthalpies, and made volumes 5% too small, on average. Its competing phases and elements may have used any of our builds. Put on one zero, their energies agreed within 0.13 meV per atom in nine of ten, but about one magnetic run in fifty ended in another state."}, "notes": ["The values with spin–orbit coupling rest on a further run, with no atom moved. All the others leave it out.", "The hull is built from a list of measured and predicted phases of these elements, in the same method. Most of those were relaxed by a learned potential and then loosely by DFT, which in a few left the potential's cell as it was.", "In our tests the cohesive energies of 22 transition metals missed by 0.4 eV per atom on average, and a compound carries its elements' errors in proportion.", "The formation energy leaves out zero-point energy, which matters with so much hydrogen, and in our tests those of compounds rich in N–H bonds lay 0.06 to 0.19 eV per atom below their measured enthalpies.", "An organic compound can lie far above the hull and still keep, since its bonds change only over high barriers.", "The groups are judged by their atoms' distances, and leave out bonds to metals.", "A label such as N1 counts that element's sites, in the structure's order.", "The formation energy is relative to N₂ molecules, H₂ molecules, fcc Cu, graphite, O₂ molecules and solid I₂.", "Our list of phases has no other structure of this formula, so none was compared.", "r²SCAN binds monovalent Cu in halides too weakly against divalent Cu and the metal, by 0.3 to 0.5 eV for each Cu atom in our tests against measurement. So it makes the real CuCl, CuBr and CuI unstable, and halides with less Cu too stable.", "r²SCAN+rVV10 puts Cu's and Ag's filled d levels too high, so such a compound's gap is typically 0.6 to 1.1 eV too narrow, and can close."], "values": {"formation_energy_eV_per_atom": -0.188, "energy_above_hull_meV_per_atom": 188, "cohesive_energy_eV_per_atom": 4.31, "band_gap_eV": 1.6, "gap_is_direct": true, "least_direct_gap_eV": 1.6, "density_g_per_cm3": 2.7, "volume_Å3_per_atom": 11.22, "magnetic_order": "none", "formation_energy_with_spin_orbit_eV_per_atom": -0.186, "band_gap_with_spin_orbit_eV": 1.56, "least_direct_gap_with_spin_orbit_eV": 1.56, "covalent_groups_of_non_metals_per_formula_unit": {"C24H38N4O4": 1}, "dimensions_of_bonding": 1, "is_polar": false, "nearest_neighbours_Å": {"N–H": 1.03, "H–C": 1.08, "N–C": 1.35, "C–C": 1.38, "C–O": 1.42, "N–Cu": 1.96, "Cu–Cu": 2.41, "Cu–I": 2.54}, "neighbours": {"N1": "1 H at 1.03 Å and 3 C at 1.50 Å", "N2": "2 C at 1.35 Å (118° apart) and 1 Cu at 1.96 Å", "H1, H2, H3, H4, H6, H7, H8, H9, H10, H11, H12, H13, H14, H15, H16, H17, H18 and H19": "1 C at 1.08 to 1.10 Å", "H5": "1 N at 1.03 Å, facing 1 O at 2.09 Å (N–H···O 113°)", "Cu1": "2 Cu at 2.41 and 2.62 Å and 4 I at 2.54 to 2.82 Å [CuI₄ tetrahedron, uneven bonds, angles 90 to 120°]", "Cu2": "1 N at 1.96 Å, 1 Cu at 2.41 Å and 3 I (1 at 2.64, 1 at 2.67 and 1 at 2.72 Å) [CuNI₃ tetrahedron, angles 96 to 127°]", "C1, C2 and C7": "2 H at 1.09 Å (108 to 109° apart), 1 N at 1.50 Å and 1 C at 1.49 to 1.51 Å (N–C–C 109 to 111°)", "C3, C4, C5 and C6": "2 H at 1.09 to 1.10 Å (108 to 109° apart), 1 O at 1.42 to 1.43 Å and 1 C at 1.50 to 1.51 Å (O–C–C 107 to 112°)", "C8": "3 C (2 at 1.39 and 1 at 1.49 Å)", "C9 and C11": "1 H at 1.08 to 1.09 Å and 2 C at 1.38 to 1.39 Å (C–C–C 119°)", "C10 and C12": "1 H at 1.09 Å, 1 N at 1.35 Å and 1 C at 1.38 to 1.39 Å (N–C–C 123°)", "O1 and O2": "2 C at 1.42 to 1.43 Å (113° apart)", "I1 and I3": "2 Cu at 2.64 to 2.82 Å (52 to 53° apart)", "I2": "3 Cu (1 at 2.54 and 2 at 2.72 Å)"}, "shortest_distances_of_other_pairs_Å": {"Cu–C": 2.88}, "lowest_mixture_of_other_formulas": [{"formula": "NH4I", "space_group": "P4/nmm", "share_of_atoms": 0.3, "formation_energy_eV_per_atom": -0.499, "structure_is_from": "the Materials Project"}, {"formula": "C", "share_of_atoms": 0.256}, {"formula": "CH4", "space_group": "I-43m", "share_of_atoms": 0.219, "formation_energy_eV_per_atom": -0.258, "structure_is_from": "the Materials Project"}, {"formula": "H2O", "space_group": "R-3", "share_of_atoms": 0.15, "formation_energy_eV_per_atom": -1.067, "structure_is_from": "the Materials Project"}, {"formula": "Cu4I5", "space_group": "I-4", "share_of_atoms": 0.045, "formation_energy_eV_per_atom": -0.215, "structure_is_from": "OQMD"}, {"formula": "Cu", "share_of_atoms": 0.03}], "energy_above_that_mixture_meV_per_atom": 188}, "structure": {"cell": {"a": 8.395, "b": 8.788, "c": 12.828, "alpha": 106.84, "beta": 91.91, "gamma": 96.63}, "sites": [["N", "2i", 0.053, 0.1937, 0.2414], ["N", "2i", 0.4223, 0.8301, 0.242], ["H", "2i", -0.0083, 1.0091, 0.703], ["H", "2i", 0.0183, 0.7787, 0.1313], ["H", "2i", 0.0179, 0.5454, 0.189], ["H", "2i", 0.0365, 0.4249, 0.3476], ["H", "2i", 0.047, 0.1478, 0.1575], ["H", "2i", 0.0946, 0.848, 0.6373], ["H", "2i", 0.1299, 0.6594, 0.7495], ["H", "2i", 0.1305, 0.4797, 0.9903], ["H", "2i", 0.1771, 0.2766, 0.8303], ["H", "2i", 0.2051, 0.4752, 0.2035], ["H", "2i", 0.2234, 0.2265, 0.3719], ["H", "2i", 0.266, 0.8983, 0.8152], ["H", "2i", 0.2628, 0.0796, 0.0665], ["H", "2i", 0.2753, 0.3697, 0.0284], ["H", "2i", 0.2848, 0.0604, 0.7583], ["H", "2i", 0.2921, 0.3063, 0.2668], ["H", "2i", 0.3493, 0.9956, 0.377], ["H", "2i", 0.382, 0.83, 0.9805], ["H", "2i", 0.482, 0.6765, 0.0977], ["Cu", "2i", 0.4066, 0.4687, 0.5729], ["Cu", "2i", 0.4763, 0.2875, 0.6715], ["C", "2i", 0.0007, 0.3568, 0.2629], ["C", "2i", 0.0589, 0.9166, 0.7163], ["C", "2i", 0.0756, 0.4379, 0.1839], ["C", "2i", 0.111, 0.2363, 0.892], ["C", "2i", 0.149, 0.3627, 0.0002], ["C", "2i", 0.2025, 0.9902, 0.7965], ["C", "2i", 0.224, 0.2038, 0.2839], ["C", "2i", 0.2942, 0.055, 0.2291], ["C", "2i", 0.3054, 0.0095, 0.1164], ["C", "2i", 0.3542, 0.9625, 0.2888], ["C", "2i", 0.372, 0.8714, 0.0679], ["C", "2i", 0.4286, 0.7852, 0.1328], ["O", "2i", 0.0468, 0.3247, 0.0782], ["O", "2i", 0.158, 0.0875, 0.898], ["I", "2i", 0.1831, 0.2172, 0.5762], ["I", "2i", 0.3266, 0.6763, 0.4859], ["I", "2i", 0.4335, 0.5751, 0.8034]], "relaxed_in": "r²SCAN+rVV10", "before_relaxation": {"source": "a measured one from the Crystallography Open Database", "space_group": "P-1", "cell": {"a": 8.471, "b": 8.895, "c": 12.919, "alpha": 107.31, "beta": 91.8, "gamma": 96.29}, "sites": [["N", "2i", 0.0517, 0.1956, 0.2411], ["N", "2i", 0.4189, 0.8317, 0.2425], ["H", "2i", 0.0033, 0.9971, 0.7023], ["H", "2i", 0.0035, 0.7805, 0.1282], ["H", "2i", 0.027, 0.5314, 0.1846], ["H", "2i", 0.0328, 0.4219, 0.3368], ["H", "2i", 0.0476, 0.1498, 0.1661], ["H", "2i", 0.0964, 0.8502, 0.6446], ["H", "2i", 0.1171, 0.6528, 0.7491], ["H", "2i", 0.1358, 0.463, 0.9937], ["H", "2i", 0.1693, 0.2654, 0.8347], ["H", "2i", 0.1916, 0.465, 0.2024], ["H", "2i", 0.2271, 0.2224, 0.3623], ["H", "2i", 0.26, 0.9006, 0.8073], ["H", "2i", 0.2612, 0.0654, 0.0732], ["H", "2i", 0.2638, 0.3602, 0.0246], ["H", "2i", 0.2781, 0.0508, 0.7625], ["H", "2i", 0.2873, 0.2951, 0.2688], ["H", "2i", 0.3437, 0.9977, 0.3647], ["H", "2i", 0.3742, 0.8313, 0.9914], ["H", "2i", 0.469, 0.6907, 0.1001], ["Cu", "2i", 0.3928, 0.4711, 0.5785], ["Cu", "2i", 0.4777, 0.2844, 0.6698], ["C", "2i", 0.0003, 0.3565, 0.2611], ["C", "2i", 0.0603, 0.9122, 0.7149], ["C", "2i", 0.076, 0.4348, 0.183], ["C", "2i", 0.1122, 0.2321, 0.8914], ["C", "2i", 0.1512, 0.3573, 0.0002], ["C", "2i", 0.2037, 0.9859, 0.7945], ["C", "2i", 0.2226, 0.2044, 0.2828], ["C", "2i", 0.2902, 0.0545, 0.2285], ["C", "2i", 0.3, 0.0056, 0.1162], ["C", "2i", 0.3506, 0.9645, 0.2882], ["C", "2i", 0.3673, 0.8678, 0.0679], ["C", "2i", 0.4241, 0.7852, 0.1336], ["O", "2i", 0.0489, 0.3201, 0.0773], ["O", "2i", 0.1579, 0.0839, 0.8963], ["I", "2i", 0.1852, 0.215, 0.5766], ["I", "2i", 0.3281, 0.6712, 0.4845], ["I", "2i", 0.435, 0.574, 0.8037]]}}, "measured": ["Measured at 123 K: a = 8.471 Å, b = 8.895 Å, c = 12.919 Å, α = 107.31°, β = 91.80° and γ = 96.29° (Gee and Batten, Crystal Growth & Design, 2013; COD 4507792). The relaxed volume is 2.6% smaller. In the measured cell, the relaxed fractional coordinates put every atom within 0.18 Å of its measured place. One Cu atom's 2 nearest Cu in the measured crystal lie at a mean of 2.67 Å, and in the relaxed one the same atoms lie at a mean of 2.51 Å. Either the calculation or the measurement may be at fault, since published coordinates are often much less sure than the cell."], "notes_on_the_results": {"notes": ["DFT reaches this structure both by itself and after a learned potential has taken the relaxation's first steps. No distortion of lower symmetry was looked for, except any that an order of spins or orbitals brings, so the crystal may be unstable against one.", "Through its 4 I, Cu1 shares a face with 1 Cu, an edge with 1 Cu, and a corner with 1 Cu (Cu–I–Cu 112°). Through its 1 N and 3 I, Cu2 shares a face with 1 Cu, and a corner with 1 Cu (Cu–I–Cu 112°). That count leaves out C and O.", "The strongest bonds, judged by their lengths, form chains, and the shortest contact between those is H–H at 2.27 Å. Between atoms other than H it is C–C at 3.42 Å.", "No moments survive from a start with parallel spins.", "The band gap is direct, at the zone-boundary point k = (0, 0, 0.5). Here k is in the reciprocal axes of the conventional cell."]}, "run_times": {"relaxation_and_ground_state": ["The learned potential PET-MAD, first guess at the structure, which DFT may not use (80 atoms): 36 s on 4 vCPUs (Intel Xeon).", "r²SCAN+rVV10 single point, 3 runs (80 atoms, 12 k-points): from 14 s to 26 s (spin-polarised) on 16 vCPUs (AMD EPYC), summing to 61 s.", "r²SCAN+rVV10 relaxation, 4 runs (80 atoms): from 25 s (12 k-points, 2 steps) to 84 s (12 k-points, 14 steps) on 16 vCPUs (AMD EPYC), summing to 3.2 min.", "r²SCAN+rVV10 single point with band energies, 2 runs (80 atoms, 12 k-points): 40 s (bands at 63 k-points) and 60 s (bands at 84 k-points) on 16 vCPUs (AMD EPYC).", "r²SCAN+rVV10+SOC single point with band energies (80 atoms, 12 k-points, bands at 12 k-points): 51 s on 16 vCPUs (AMD EPYC).", "Together these used 1.8 vCPU-hours."]}}